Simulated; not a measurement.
{"formula": "MgSiO3", "space_group": "P2_1/c", "property": "point defect", "of": {"defect": "Pr on Mg's site", "site": ["Mg", "4e", 0.2441, 0.0127, 0.4573]}, "method": {"name": "r²SCAN supercell at one k-point, searched from several starting structures in PBEsol, corrected for its size, and set against HSE06's band edges, with the energies of the states that are stable or nearly so from a larger supercell of 160 atoms, with the 4f electrons of Pr held in the core, as many as Pr³⁺ has", "program": "VASP 6.6.1, with our DFT code for the band edges and the permittivity, and pydefect 0.10.1 for the correction", "known_error": "This sort of defect wasn't checked systematically, but donors' levels deeper than 0.1 eV were 0.4 eV from measured ones on average, and anion vacancies' 0.6 eV; any level at which the 4f shell of Pr gains or loses an electron is missing, and so is any charge that needs one; formation energies were 0.5 eV off for Schottky and Frenkel pairs, nearly all in halides, and a like calculation of neutral oxygen vacancies was 0.8 eV off; those tests had no larger supercell."}, "notes": ["The competing phases have Pr only as trivalent, so a real phase with another valence could raise the defect's least cost.", "The 4f electrons of Pr are held in the core, so any band edge, level or trapping that they would bring is left out.", "The remaining notes are on the crystal's structure and ground state.", "The gap in r²SCAN is typically 20 to 30% too narrow, by our tests."], "caution": "Some of these results are doubtful; see the notes after them.", "structure": {"cell": {"a": 9.375, "b": 8.81, "c": 5.166, "beta": 103.28}, "sites": [["Mg", "4e", 0.2441, 0.0127, 0.4573], ["Mg", "4e", 0.2489, 0.6536, 0.4652], ["Si", "4e", 0.0536, 0.1629, 0.825], ["Si", "4e", 0.4567, 0.159, 0.2527], ["O", "4e", 0.1057, 0.193, 0.1543], ["O", "4e", 0.1239, 0.6604, 0.7474], ["O", "4e", 0.1344, 0.0176, 0.7447], ["O", "4e", 0.3665, 0.6604, 0.1797], ["O", "4e", 0.3769, 0.5009, 0.6979], ["O", "4e", 0.3938, 0.2185, 0.5115]], "relaxed_in": "r²SCAN", "starting_structure": "a measured one from the Crystallography Open Database"}, "values": {"host_band_gap_eV": 6.72, "stable_charges": [1, 0, -1], "transition_levels": [{"charges": "+1/0", "above_valence_band_eV": 5.78, "below_conduction_band_eV": 0.94, "kind": "electron localised at the defect"}, {"charges": "0/-1", "above_valence_band_eV": 5.79, "below_conduction_band_eV": 0.94}], "formation_energy_with_fermi_level_at_valence_band_top_eV": {"+1": -2.69, "0": 3.09, "-1": 8.87, "-2": 16.14, "-3": 22.52}, "formation_energy_with_fermi_level_in_mid_gap_eV": 0.67, "growth_for_these_energies": {"favours_the_defect": "most", "chemical_potentials_from_elements_at_0_K_eV": {"Pr": -2.84, "Mg": -1.64}, "in_equilibrium_with": ["elemental Si", "solid Mg₂SiO₄ from the Materials Project", "solid Pr₂Si₂O₇ from the Materials Project"]}, "unpaired_electrons_outside_4f_shells": {"+1": 0, "0": 1, "-1": 0}, "capture_of_a_carrier": {"charge_before": 0, "captures": "hole", "zero_phonon_line_eV": 5.78, "relaxation_energy_eV": 0.95, "mean_phonon_energy_meV": 81, "huang_rhys_factor": 11.6, "classical_barrier_to_nonradiative_capture_eV": 6.18, "emission_peak_if_radiative_eV": 4.83, "emission_width_at_300_K_eV": 0.68}}, "ground_state": {"method": "r²SCAN", "program": "our DFT code", "energy_above_hull_meV_per_atom": 0, "magnetic_order": "none"}, "notes_on_the_results": {"notes": ["Charges from +1 to −3 were calculated, in a supercell of 80 atoms whose images lie 9.6 Å apart. There, at one mean-value k-point, away from Γ, VASP relaxed 60 defect structures with PBEsol, and then, with r²SCAN, the best at each charge that the defect held. A relaxation stops, often at its first step in the second functional, once it is predicted to gain under 4 meV more in the first or 8 meV in the second, and that gain is counted. One that runs out of steps may have up to 50 meV left. The size correction (after Kumagai and Oba) uses a static permittivity of 6.0 to 7.5 by axis. Each of two sites of Mg had its own search through the charges. The numbers here are for the site Mg1, on which the defect costs least in r²SCAN, to within 0.05 eV, at a charge of −1.", "Aligned by the mean electrostatic potential, HSE06's valence-band top lies 0.88 eV below r²SCAN's, and its conduction-band bottom 0.22 eV above r²SCAN's, whose gap is 5.63 eV with the supercell's settings. Unless it is said below, a deep level stays put while those edges move, so its depth changes by that edge's shift.", "With r²SCAN, VASP also relaxed the states that are stable or nearly so in a larger supercell, of 160 atoms whose images lie 12.3 Å apart, and corrected them likewise. That changed their energies by −0.03 eV at +1, −0.16 eV at 0, +0.01 eV at 0 with the electron trapped, +0.11 eV at −1 and +0.12 eV at −3. The results include those changes, while the structures, the relaxation that follows a capture and any other state's energy are the first cell's. Counting from the valence-band top, the first cell alone gave (+1/−1) at 5.71 eV. A still larger cell might move (0/−1) by up to as much again, either way.", "At the level (+1/0) the electron is localised on a single Pr (one with 8 O neighbours). Its energy is taken from the orbital that it fills, in the distorted cell with that orbital empty, since r²SCAN would spread it out, and moves with the conduction-band bottom from r²SCAN to HSE06.", "At a charge of +1, it has 7 O at 2.27 to 2.59 Å, where Mg had 6 O at 1.99 to 2.39 Å, and lies 0.4 Å off the site. At a charge of −1, it has 7 O at 2.22 to 2.46 Å, where Mg had 6 O at 1.99 to 2.39 Å, and lies 0.4 Å off the site, and one O atom has moved 0.8 Å away from the defect's site. At a charge of 0 the defect has the localised electron. 81% of its orbital is on one Pr. The Pr's 8 bonds to O, of 2.27 to 3.19 Å, change by between −0.07 and +0.07 Å.", "At a charge of −3 it or the atoms near it can rearrange, but the best such structure that was found misses being stable by 0.20 eV where it comes nearest: it has 6 O at 2.26 to 2.52 Å, where Mg had 6 O at 1.99 to 2.39 Å, and lies 0.4 Å off the site, and one Si atom has moved 1.0 Å off its site.", "At a charge of 0 the defect can capture a hole from the valence-band top, which frees 5.78 eV. The atoms then move, by 1.2 amu^½ Å in mass-weighted distance, and give 0.95 eV to phonons, so the emission peaks at 4.83 eV. Of that relaxation, 0.44 eV is the correction for the cell's size, mostly for the ions' polarisation beyond it. The motion and its forces are only those within the cell. By the forces that set off that motion, the phonons' mean energy is 81 meV, and so the Huang–Rhys factor is 12. That makes the band 0.65 eV wide at half its height in the cold, and 0.68 eV at 300 K. The two states' parabolas cross 6.2 eV up, which is the classical barrier to capture without light. Any error in HSE06's gap passes into these energies. Stiff modes rule the phonons' mean energy, so the Huang–Rhys factor is a lower bound. This isn't the light of a transition within Pr's own d or f shells, which wasn't calculated. The hole is taken from its band's edge, though by this method it first traps itself in this crystal, by 1.08 eV, which would lower the zero-phonon line by as much. In our tests in GaN, this method's emission peaks were 0.15 to 0.9 eV too low.", "The levels on the other site are only for information, and are from r²SCAN's energies in the first supercell, counted from HSE06's valence-band top. On Mg2 it costs 1.03 eV more in mid-gap, and has (+1/0) at 5.34 eV; (0/−1) unsettled at 6.52 eV.", "By this method an electron also traps itself in the perfect crystal, by 0.41 eV, so no more than the rest of its depth binds it to the defect.", "O₂ is taken as no richer than at 1000 K and 1 bar, and all else is at 0 K. With the Fermi level less than 2.69 eV above the valence-band top its energy is below zero, so it would form until it had pushed the Fermi level back.", "The charge 0 is stable by only 0.01 eV, which is within this method's error, so it may not be stable at all. Only the nearest neighbours are listed, so longer bonds may be left out. An element's sites are numbered in the order in which the structure lists them. HSE06 often makes so wide a gap too narrow, by a few tenths of an eV or, in the widest, by over 2 eV, so levels may lie further from one edge or both than is given, and one just inside the true gap may be missed. The edges' error also passes into the formation energies of charged states, and of those with a shallow or localised carrier."]}, "run_times": {"this_property": ["Our DFT code, r²SCAN single point (40 atoms, 24 k-points): 24 s on 4 vCPUs (Intel Xeon 6975P-C).", "Our DFT code, HSE06 single point with band energies (40 atoms, 16 k-points, bands at 4 k-points): 3.5 min on 16 vCPUs (AMD EPYC).", "Our DFT code, r²SCAN single point with band energies (40 atoms, 54 k-points, bands at 4 k-points): 43 s on 4 vCPUs (AMD EPYC 7R13).", "Our DFT code, r²SCAN DFPT Γ-point phonons, permittivity and Born charges with their ground state (40 atoms, 24 k-points, further k-points of its own for the field's response): 2.1 min on 16 vCPUs (AMD EPYC).", "pydefect, finite-size charge corrections, 80 runs: 1 to 4 s each on 4 vCPUs, summing to 3.2 min.", "Its runs, timed or not, include those on the perfect crystal, and any on an element, but not those behind its hull of competing phases."]}}